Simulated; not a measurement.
{"formula": "La2Zn4Al3Si", "space_group": "P-4m2", "property": "orbital make-up of the electronic states", "method": {"name": "r²SCAN, with Löwdin's projections of the states", "program": "our DFT code", "known_error": "In our tests on 61 crystals, our DFT code and VASP agreed within 0.05 eV on a centre and 1 point on a share nine times in ten, but another choice of orbitals often changes a share by 10 to 60% of itself, and typically moves a centre by 0.1 eV, or by 0.3 for an early metal's d and 0.7 for a metal's p."}, "notes": ["Our DFT code projects the states on free atoms' orbitals, made orthogonal by Löwdin's method, and our own script averages over energy, so counts and shares are approximate.", "A shell's centre is the mean energy of the middle 80% of its filled states, over all its element's atoms, and its marks are the means around their 10% and 90% points. Its count includes its share of the bonds, so a formally empty shell has one too.", "In our tests against measurement (in arXiv:1505.05245 and arXiv:2007.11150), r²SCAN put the d states of Zn and Cd 1.6 to 3.2 eV too high.", "Energies are from the Fermi level, and states are counted down to −12 eV, or −17 for La 5d, Zn 3d, Al 3p and Si 3p. A shell may have gaps between its marks, so its centre is a mean and needn't be a level. Weight in a distant band can pull a mark far out, and the centre too.", "Densities of states are of both spins, and are converged to about 5%, except beside narrow peaks and in dips. Those at the Fermi level are averaged over about 0.1 eV, so beside a steep edge they take in its tail.", "The rest of the states lies in shells that aren't named, such as most elements' outer s, or in no orbital, as between the atoms. Most metals' empty p shells aren't projected on, so their neighbours' counts and shares take in part of that weight.", "The d shell of La is wide enough to take in part of the neighbours' states, so its weight in the filled states and at the Fermi level can be too high.", "The f shell of La is empty in the free atom, so its count is mixed in from other states, and its weight in the filled states and at the Fermi level depends much on the projection."], "structure": {"cell": {"a": 4.31, "c": 10.538}, "sites": [["La", "2g", 0, 0.5, 0.2516], ["Zn", "1a", 0, 0, 0], ["Zn", "1b", 0.5, 0.5, 0], ["Zn", "2g", 0, 0.5, 0.6321], ["Al", "1c", 0.5, 0.5, 0.5], ["Al", "2g", 0, 0.5, 0.8698], ["Si", "1d", 0, 0, 0.5]], "relaxed_in": "r²SCAN", "starting_structure": "a calculated one from the Alexandria database"}, "values": {"filled_shells": {"La 5d": {"electrons_per_atom": 2.5, "centre_eV": -2.32, "lower_mark_eV": -6.6, "upper_mark_eV": -0.5}, "La 4f": {"electrons_per_atom": 0.2, "centre_eV": -1.62, "lower_mark_eV": -5.0, "upper_mark_eV": -0.2}, "Zn 3d": {"electrons_per_atom": 9.9, "centre_eV": -7.71, "lower_mark_eV": -8.0, "upper_mark_eV": -7.3}, "Al 3p": {"electrons_per_atom": 2.7, "centre_eV": -2.72, "lower_mark_eV": -7.2, "upper_mark_eV": -0.7}, "Si 3p": {"electrons_per_atom": 3.2, "centre_eV": -3.42, "lower_mark_eV": -7.2, "upper_mark_eV": -1.1}}, "states_at_the_fermi_level_per_eV_per_atom": 0.29, "mean_states_per_eV_per_atom_in_ranges_from_the_fermi_level": {"−1.5 to 0 eV": 0.46, "−0.3 to 0 eV": 0.27, "0 to 0.3 eV": 0.25, "0 to 1.5 eV": 0.38}, "shares_at_the_fermi_level_percent": {"La 5d": 33, "Al 3p": 30, "Si 3p": 7, "La 4f": 7, "Zn 3d": 2, "the rest": 22}, "states_at_the_fermi_level_per_eV_per_atom_of_its_element": {"La 5d": 0.48, "La 4f": 0.1, "Zn 3d": 0.011, "Al 3p": 0.28, "Si 3p": 0.21}}, "ground_state": {"method": "r²SCAN", "program": "our DFT code", "energy_above_hull_meV_per_atom": 56, "magnetic_order": "none"}, "notes_on_the_results": {"notes": ["Within 1.5 eV of the Fermi level the density of states, per eV and atom and averaged over about 0.1 eV, is highest (0.81) at the upper end of that range. Within 1.5 eV of the Fermi level it is lowest (0.15) at +0.35 eV."]}, "run_times": {"this_property": ["Our DFT code, r²SCAN single point with density of states (10 atoms, 256 k-points, 1,575-point k-mesh for the density of states): 26 s on 16 vCPUs (AMD EPYC)."]}}